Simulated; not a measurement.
{"formula": "Ba3LaY2Cu6O14", "space_group": "Fmm2", "property": "altermagnetism and spin splitting", "method": {"name": "r²SCAN", "program": "The DFT code and BoltzTraP2 26.3.1", "known_error": "Its classing of a given order agreed with a second analysis for all 137 antiferromagnets in our tests, and r²SCAN overstated the largest splitting by 40% in the one metal that we set against photoemission (Yang et al., arXiv:2405.12575)."}, "notes": ["These values belong to the calculated collinear order, which may well not be the real one, and another order would have others.", "But for a few atoms, the crystal's cell is nearly 2 copies of a smaller one. The smaller cell's bands and phonon branches are folded into this one's zone, so a gap may be direct, or a state or mode lie at Γ, only by that folding.", "The remaining notes are on the crystal's structure and ground state.", "Without a U, r²SCAN can turn an insulating oxide or halide with moments into a metal.", "r²SCAN can give a metal moments that are too large, or that the real one lacks, and can choose the wrong order."], "structure": {"cell": {"a": 7.59, "b": 7.774, "c": 23.105}, "sites": [["Ba", "4a", 0, 0, 0], ["Ba", "4a", 0, 0, 0.1852], ["Ba", "4a", 0, 0, 0.5023], ["La", "4a", 0, 0, 0.6845], ["Y", "4a", 0, 0, 0.3444], ["Y", "4a", 0, 0, 0.8415], ["Cu", "8b", 0.25, 0.25, 0.0947], ["Cu", "8b", 0.25, 0.25, 0.2704], ["Cu", "8b", 0.25, 0.25, 0.4128], ["O", "8b", 0.25, 0.25, 0.0149], ["O", "8b", 0.25, 0.25, 0.1748], ["O", "8c", 0, 0.2186, 0.7725], ["O", "8c", 0, 0.2435, 0.3997], ["O", "8d", 0.2166, 0, 0.6004], ["O", "8d", 0.2693, 0, 0.7801], ["O", "8d", 0.2419, 0, 0.9045]], "relaxed_in": "r²SCAN", "starting_structure": "a calculated one from the Materials Project"}, "values": {"is_altermagnet": true, "largest_spin_moment_within_a_sphere_μB": 0.51, "wave_type": "d", "mean_splitting_in_the_top_1_eV_of_filled_states_eV": 0.021, "mean_splitting_in_the_bottom_1_eV_of_empty_states_eV": 0.013, "largest_splitting_in_those_filled_states_eV": 0.156, "largest_spin_polarisation_of_a_current_percent": null, "is_clearly_below_other_sorts_of_order": false, "best_other_order_less_best_altermagnet_meV_per_magnetic_atom": -0.3}, "ground_state": {"method": "r²SCAN", "program": "dft", "energy_above_hull_meV_per_atom": 13, "magnetic_order": "antiferromagnetic"}, "notes_on_the_results": {"notes": ["In the calculated order, spins are opposed in all of the Cu2–Cu3 pairs at 3.29 Å and in all of the Cu2–Cu2 pairs at 3.79 Å. An element's sites are numbered as they come in the structure. The real crystal's pattern can be another.", "It is an altermagnet, of d-wave type. No translation or inversion takes one spin's atoms to the other's, but a mirror does. So the two spins' bands are split, with a sign that changes across two surfaces through Γ. Of the orders that were searched, the best that isn't an altermagnet lies 66 meV per magnetic atom higher. An order that alternates from cell to cell is no altermagnet. For each of the 4 distinct ways to double the cell, the one that is most like this order was also run, with no atom moved from this order's own relaxed structure. The lowest of those, which alternates across the (001) planes, lies within 4 meV per magnetic atom of it, which is too close to rank. The energy that is given for the best other order counts the lowest of the doubled cells too.", "The splittings leave out spin–orbit coupling, and are between each band and the same band of the other spin at its k-point. A mean splitting is over a mesh of 251 k-points that is skewed to keep off the planes where symmetry allows no splitting. The largest splitting found in the top 1 eV of the filled states is 0.16 eV, between −0.29 and −0.14 eV from the Fermi level, at the zone-boundary point k = (0.5, 0.5, 0.5). Bands are paired in order of energy, which understates a splitting where they cross. By BoltzTraP2, at 300 K and with one relaxation time for both spins, a current is polarised by 0% at most, which is less than the k-mesh resolves. Here k is in the reciprocal axes of the conventional cell."]}, "run_times": {"this_property": ["r²SCAN single point with band energies (26 atoms, 243 k-points, bands at 125 k-points, spin-polarised): 2.4 min on 16 vCPUs (AMD EPYC).", "BoltzTraP2, band interpolation and Boltzmann transport for one spin (26 atoms, 5 bands, 184 irreducible k-points): 2 s on 16 vCPUs (Intel Xeon).", "r²SCAN single point, 7 runs (spin-polarised): from 97 s (26 atoms, 200 k-points) to 10 min (52 atoms, 100 k-points) on 16 vCPUs (AMD EPYC), summing to 39 min.", "Together these used 11 vCPU-hours."]}}